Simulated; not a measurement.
{"formula": "Sc5AsS4", "space_group": "Immm", "property": "surface energy and work function", "of": {"face": "(1 0 5)", "termination": "Sc5AsS4, with Sc5AsS4 at 2.63 Å beneath it as cut"}, "method": {"name": "r²SCAN on a slab", "program": "dft", "known_error": "In our r²SCAN tests, work functions were 0.2 eV too low on average and up to 0.7 (37 faces of 16 crystals), and five elements' mean surface energies within 21% of measurement; compounds' are untested."}, "notes": ["The surface stress is rough: in our test on one face of a metal, it went from 0.8 to 1.9 N/m with the mesh and the thickness.", "The cut breaks 11.5 Sc–S (2.61 to 2.65 Å), 2.9 Sc–As (2.67 Å) and 2.9 Sc–Sc (3.67 Å) bonds per nm², for the two new faces together.", "The slab is bare and stoichiometric. A learned potential (PET-OMat) chose its cut and starting positions, from which r²SCAN relaxed it. A reconstruction may have been missed, and no other thickness was tried."], "values": {"surface_energy_J_per_m2": 0.64, "work_function_eV": 2.9, "tensile_surface_stress_averaged_over_directions_N_per_m": 1.8, "outer_atoms_move_out_from_slab_middle_A": {"Sc": {"least": -0.25, "greatest": -0.14}, "S": 0.08, "As": 0.29}}, "structure": {"cell": {"a": 3.726, "b": 5.267, "c": 18.601}, "sites": [["Sc", "2a", 0, 0, 0], ["Sc", "4i", 0, 0, 0.2004], ["Sc", "4i", 0, 0, 0.3975], ["As", "2d", 0.5, 0, 0.5], ["S", "4j", 0.5, 0, 0.1011], ["S", "4j", 0.5, 0, 0.2984]], "relaxed_in": "r²SCAN", "starting_structure": "a calculated one from the Alexandria database", "slab": {"atoms": 40, "thickness_A": 10.5, "surface_cell": {"a": 5.27, "b": 13.42, "gamma": 101.3}}}, "ground_state": {"method": "r²SCAN", "program": "dft", "energy_above_hull_meV_per_atom": 13, "magnetic_order": "none"}, "run_times": {"this_property": ["The learned potential PET-OMat, first guess at the structure, which DFT may not use (10 atoms): 13 s on 4 vCPUs (AMD EPYC).", "The learned potential PET-OMat, screening and relaxations of candidate slabs, 3 runs (at most 112 atoms): from 24 s (1 face) to 99 s (14 faces) on 16 vCPUs (Intel Xeon), summing to 2.6 min.", "r²SCAN relaxation in a fixed cell, 6 runs (cell with vacuum): from 30 s (40 atoms, 35 k-points, 6 steps) to 95 s (60 atoms, 20 k-points, 6 steps) on 16 vCPUs (AMD EPYC), summing to 5.3 min.", "r²SCAN single point, 10 runs: from 19 s (10 atoms, 1,375 k-points) to 1.8 min (60 atoms, 48 k-points, cell with vacuum) on 16 vCPUs (AMD EPYC), summing to 9.8 min.", "Together these used 4.7 vCPU-hours.", "These runs were for 6 cuts of its faces together."]}}